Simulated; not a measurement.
{"formula": "Sr3Mg2Cu2P4", "space_group": "P-3m1", "property": "surface energy and band edges", "of": {"face": "(0 0 0 1)", "termination": "Mg, with P at 0.79 Å beneath it as cut"}, "method": {"name": "r²SCAN on a slab, with HSE06 for the band edges that are marked so", "program": "dft", "known_error": "In our tests on ten faces, ionisation energies were on average 0.4 eV off in HSE06 and 0.8 in r²SCAN, and up to 1.1 and 1.7 too low (MgO), and seven faces' affinities 0.3 and 0.4 eV off on average, and up to 0.9 and 1.2; the surface energy is untested."}, "notes": ["The cut breaks 13.2 Mg–P (2.66 Å) bonds per nm², for the two new faces together.", "The slab is bare and stoichiometric. A learned potential (PET-OMat) chose its cut and starting positions, from which r²SCAN relaxed it, with its middle held. A reconstruction may have been missed."], "values": {"surface_energy_J_per_m2": 0.77, "ionisation_energy_eV": 2.61, "electron_affinity_eV": 2.11, "ionisation_energy_hse06_eV": 2.87, "electron_affinity_hse06_eV": 1.89, "gap_at_face_eV": 0.5, "tensile_surface_stress_averaged_over_directions_N_per_m": 0.9, "outer_atoms_move_out_from_slab_middle_A": {"Mg": -0.11}}, "structure": {"cell": {"a": 4.19, "c": 15.743}, "sites": [["Sr", "1a", 0, 0, 0], ["Sr", "2c", 0, 0, 0.2664], ["Mg", "2d", "1/3", "2/3", 0.4406], ["Cu", "2d", "1/3", "2/3", 0.8665], ["P", "2d", "1/3", "2/3", 0.1332], ["P", "2d", "1/3", "2/3", 0.6093]], "relaxed_in": "r²SCAN", "starting_structure": "a calculated one, made by putting other elements into a structure from the Materials Project or the Crystallography Open Database and relaxing it with the learned potential PET-OMat", "slab": {"atoms": 22, "thickness_A": 31.5, "surface_cell": {"a": 4.19, "b": 4.19, "gamma": 120.0}}}, "ground_state": {"method": "r²SCAN", "program": "dft", "energy_above_hull_meV_per_atom": 11, "magnetic_order": "none"}, "notes_on_the_results": {"notes": ["The remaining notes are on the crystal's structure and ground state.", "At its size, the gap in r²SCAN is typically 20 to 40% too narrow, by our tests, and can be under half the real one."]}, "run_times": {"this_property": ["The learned potential PET-OMat, first guess at the structure, which DFT may not use (11 atoms): 6 s on 4 vCPUs (AMD EPYC).", "The learned potential PET-OMat, screening and relaxations of candidate slabs, 4 runs (at most 128 atoms): from 14 s (1 face) to 5.0 min (13 faces) on 16 vCPUs, summing to 7.2 min.", "r²SCAN relaxation in a fixed cell, 5 runs (cell with vacuum): from 11 s (22 atoms, 36 k-points, 2 steps) to 2.0 min (110 atoms, 6 k-points, 6 steps) on 16 vCPUs (AMD EPYC), summing to 5.2 min.", "r²SCAN relaxation in a fixed cell (11 atoms, 36 k-points, cell with vacuum, 4 steps): 12 s on 4 vCPUs (AMD EPYC).", "r²SCAN single point, 9 runs: from 17 s (22 atoms, 80 k-points) to 2.7 min (55 atoms, 52 k-points, cell with vacuum) on 16 vCPUs (AMD EPYC), summing to 9.1 min.", "r²SCAN single point, 7 runs: from 6 s (11 atoms, 16 k-points, cell with vacuum) to 32 s (33 atoms, 4 k-points, cell with vacuum) on 4 vCPUs (AMD EPYC), summing to 1.9 min.", "r²SCAN single point with band energies, 3 runs (cell with vacuum): from 11 s (22 atoms, 49 k-points, bands at 16 k-points) to 4.0 min (110 atoms, 8 k-points, bands at 17 k-points) on 16 vCPUs (AMD EPYC), summing to 5.9 min.", "r²SCAN single point with band energies (11 atoms, 98 k-points, bands at 1 k-point): 8 s on 4 vCPUs (AMD EPYC).", "HSE06 single point with band energies (11 atoms, 98 k-points, bands at 1 k-point): 24 s on 16 vCPUs (AMD EPYC).", "HSE06 single point, 3 runs (cell with vacuum): from 11 s (11 atoms, 16 k-points) to 4.5 min (66 atoms, 4 k-points) on 16 vCPUs (AMD EPYC), summing to 5.7 min.", "Together these used 9.1 vCPU-hours.", "These runs were for 4 cuts of its faces together."]}}